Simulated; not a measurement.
{"formula": "V12Cr", "space_group": "R-3m", "property": "Bader charges", "method": {"name": "r²SCAN, with Bader's analysis of the density", "program": "our DFT code", "known_error": "In our tests on over 100 crystals, our DFT code's and VASP's mean charges of an element differed by 0.01 e in the median, and by about 0.3 e at most, in perchlorates, where our DFT code's match a calculation with all the electrons."}, "notes": ["Sites are numbered by element in the order of the structure's list, and are given only where an element's atoms differ by 0.05 e or more.", "A Bader charge is not an oxidation state: in a salt it's usually smaller, and in an alloy it also counts how the atoms share the space.", "Our own script averages the atoms' charges, and gives any maximum of the density on a bond between two like atoms of a non-metal or metalloid to those atoms.", "Electrons between the atoms, as in an electride, count as an atom's unless the density has a maximum there.", "The remaining notes are on the crystal's structure and ground state.", "r²SCAN puts the magnetic metals Cr, Fe and Co too low in energy beside many of their compounds, so one that has been made can seem unstable, most of all where that element is among its competing phases.", "r²SCAN can give a metal moments that are too large, or that the real one lacks, and can choose the wrong order."], "structure": {"cell": {"a": 4.888, "c": 25.739}, "sites": [["V", "6c", 0, 0, 0.1673], ["V", "6c", 0, 0, 0.3516], ["V", "6c", 0, 0, 0.4558], ["V", "18h", 0.1652, 0.8348, 0.7411], ["Cr", "3a", 0, 0, 0]], "relaxed_in": "r²SCAN", "starting_structure": "a calculated one from the Open Quantum Materials Database"}, "values": {"mean_charges_e": {"V": 0.08, "Cr": -0.93}, "charges_of_unlike_sites_e": {"V1": 0.28, "V2": 0.62, "V3": 0.1, "V4": -0.18}, "mean_basin_volumes_Å3": {"V": 13.5, "Cr": 15.2}}, "ground_state": {"method": "r²SCAN", "program": "our DFT code", "energy_above_hull_meV_per_atom": 90, "magnetic_order": "ferrimagnetic"}, "notes_on_the_results": {"notes": ["The remaining notes are on the crystal's structure and ground state.", "Another structure of this formula, one from our own calculations in space group I4/m, lies 83 meV per atom below the crystal."]}, "run_times": {"this_property": ["Our DFT code, r²SCAN single point with Bader charges (13 atoms, 500 k-points, spin-polarised): 32 s on 16 vCPUs (AMD EPYC)."]}}